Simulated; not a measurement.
{"formula": "ScSbSe3", "space_group": "P2_1/m", "property": "point defect", "of": {"defect": "Mg on Sc's site"}, "method": {"name": "DD-RSH-CAM supercell at one k-point, with the atoms held where r²SCAN+rVV10 left them after a search in PBEsol, and corrected for its size", "program": "VASP 6.6.1, with our DFT code for the band gap and the permittivities, and pydefect 0.10.1 for the correction", "known_error": "Four deep acceptors' levels were 0.4 to 1.2 eV deeper than measured."}, "notes": ["Charges from +1 to −1 were calculated, in a supercell of 50 atoms whose images lie 10.5 Å apart. There, at one mean-value k-point, away from Γ, VASP relaxed eight defect structures with PBEsol, and then, with r²SCAN+rVV10, the best at each charge that the defect held. A relaxation stops, often at its first step in the second functional, once it is predicted to gain under 4 meV more in the first or 8 meV in the second, and that gain is counted. One that runs out of steps may have up to 50 meV left. The size correction (after Kumagai and Oba) uses a static permittivity of 8 to 26 by axis.", "Only the nearest neighbours are listed, so longer bonds may be left out.", "A shallow level's depth isn't the hybrid's own, since the model takes its mass and permittivity from the study in r²SCAN.", "The remaining notes are on the crystal's structure and ground state.", "Without spin–orbit coupling, a narrow gap in r²SCAN+rVV10 of a compound of Sb, Te, Hg or Tl can be too wide as well as too narrow."], "caution": "Some of these results are doubtful; see the notes after them.", "values": {"host_band_gap_eV": 1.24, "stable_charges": [0, -1], "transition_levels": [{"charges": "0/-1", "above_valence_band_eV": 0.03, "below_conduction_band_eV": 1.21, "kind": "shallow acceptor"}]}, "structure": {"cell": {"a": 7.007, "b": 3.888, "c": 9.657, "beta": 89.94}, "sites": [["Sc", "2e", 0.0688, 0.25, 0.326], ["Sb", "2e", 0.4195, 0.25, 0.7017], ["Se", "2e", 0.0876, 0.25, 0.8323], ["Se", "2e", 0.397, 0.25, 0.1587], ["Se", "2e", 0.7772, 0.25, 0.5095]], "relaxed_in": "r²SCAN+rVV10", "starting_structure": "a calculated one from the Alexandria database"}, "ground_state": {"method": "r²SCAN+rVV10", "program": "our DFT code", "energy_above_hull_meV_per_atom": 27, "magnetic_order": "none"}, "notes_on_the_results": {"notes": ["VASP then ran DD-RSH-CAM on two of the defect's structures and on the perfect cell, with the atoms held. Those are the states that were stable in r²SCAN or might become so, and the hybrid hasn't tested any other charge. The valence-band top is the perfect cell's highest level, moved by r²SCAN's step from its k-point to the true top, and the gap of 1.2 eV is DD-RSH-CAM's by our DFT code. These values leave out spin–orbit coupling, which narrows the ground state's gap by 0.04 eV. DD-RSH-CAM's share of exact exchange falls from 100% at short range to 10% at long range, which is the inverse of the crystal's electronic permittivity, and is half way between at 0.4 Å.", "As the Fermi level rises through the gap, the defect's charge goes from 0 to −1. (0/−1) is shallow: no deeper state of its hole was found, and a hydrogen-like model with a calculated band mass of 0.59 free-electron masses binds it by roughly 0.028 eV. No positive state was found to be stable in the gap.", "Counting from the valence-band top, the study from r²SCAN+rVV10's energies, in HSE06's gap of 1.1 eV, has (0/−1) shallow, about 0.028 eV from the valence-band top by a hydrogen-like model.", "At a charge of −1, it has 6 Se at 2.70 to 2.82 Å, where Sc had 6 Se at 2.70 to 2.81 Å.", "In DD-RSH-CAM some of the charge is in a band at a charge of 0, so that state is left out.", "These further numbers aren't settled. A state at a charge of 0 isn't counted, since some of the charge is in a band. If it is counted, then by DD-RSH-CAM's own states, at 0 and −1, (0/−1) lies 0.01 eV inside the valence band. The energy of so spread a hole depends on the cell. At its one k-point, the perfect crystal's highest filled level lies 0.36 eV below the valence-band top, and the hole gains up to 0.18 eV by exchange with itself."]}, "run_times": {"this_property": ["Our DFT code, r²SCAN DFPT permittivity and Born charges with their ground state (10 atoms, 96 k-points, further k-points of its own for the field's response): 43 s on 16 vCPUs (AMD EPYC).", "Our DFT code, RPA@r²SCAN dielectric matrix at one q-point with its ground state (10 atoms, 2 k-points, 1,098 empty bands, 150 eV screening cutoff): 21 s on 16 vCPUs (AMD EPYC).", "Our DFT code, DD-RSH-CAM single point (10 atoms, 72 k-points): 3.6 min on 16 vCPUs (AMD EPYC).", "Our DFT code, DD-RSH-CAM's screened stand-in single point with band energies (10 atoms, 72 k-points, bands at 2 k-points): 3.4 min on 16 vCPUs (AMD EPYC).", "Our DFT code, r²SCAN single point, 2 runs (10 atoms): 7 s (36 k-points) and 13 s (144 k-points) on 4 vCPUs (AMD EPYC).", "Our DFT code, r²SCAN single point with band energies (10 atoms, 96 k-points, bands at 139 k-points): 12 s on 16 vCPUs (AMD EPYC).", "Our DFT code, r²SCAN single point with band energies, 2 runs (10 atoms): 13 s (72 k-points, bands at 4 k-points) and 18 s (96 k-points, bands at 40 k-points) on 4 vCPUs (AMD EPYC).", "Our DFT code, HSE06 single point with band energies (10 atoms, 72 k-points, bands at 2 k-points): 2.9 min on 16 vCPUs (AMD EPYC).", "Our DFT code, r²SCAN DFPT Γ-point phonons, permittivity and Born charges with their ground state (10 atoms, 96 k-points, further k-points of its own for the field's response): 82 s on 16 vCPUs (AMD EPYC).", "pydefect, finite-size charge corrections, 8 runs: 2 to 3 s each on 4 vCPUs, summing to 20 s.", "Its runs, timed or not, include those on the perfect crystal, and the semilocal search for the defect's structures."]}}